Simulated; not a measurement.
{"formula": "CuAsP", "space_group": "P2_1/c", "property": "large polarons", "method": {"name": "r²SCAN, by Fröhlich's model and Feynman's solution of it, from the band masses, the Born charges and the vibrations at Γ", "program": "dft", "known_error": "In our tests on six simple semiconductors and halides, the electrons' coupling lay within 20% of the value that follows from measurements in five (listed by Devreese, arXiv:cond-mat/0004497) and was half of it in CuCl (whose measured phonon we took from memory), and holes, edges of d or f bands and compounds of Pb, Bi or Po weren't tested."}, "notes": ["Spin–orbit coupling is left out. Where an edge is made of the levels of As, other than s levels, it can change that carrier's mass severalfold, and the other values change with the mass.", "Masses are in electron masses, at the polar phonons' energy from each band edge, and α is the Fröhlich coupling. The model leaves out short-range forces, which can trap a carrier whatever its α.", "Here k is in the reciprocal vectors of the cell that is given."], "caution": "Some of these results are doubtful; see the notes after them.", "structure": {"cell": {"a": 5.929, "b": 4.973, "c": 7.771, "beta": 111.3}, "sites": [["Cu", "4e", 0.1603, 0.0477, 0.4378], ["As", "4e", 0.2349, 0.7148, 0.7024], ["P", "4e", 0.4106, 0.1173, 0.0777]], "relaxed_in": "r²SCAN", "starting_structure": "a calculated one, made by putting other elements into a structure from the Materials Project or the Crystallography Open Database and relaxing it with the learned potential PET-OMat"}, "values": {"electron_frohlich_coupling": 0.023, "electron_polaron_binding_meV": 0.47, "electron_polaron_mass_m_e": 0.35, "hole_frohlich_coupling": null, "hole_polaron_binding_meV": null, "hole_polaron_mass_m_e": null, "mean_longitudinal_polar_phonon_meV": 20}, "ground_state": {"method": "r²SCAN", "program": "dft", "energy_above_hull_meV_per_atom": 23, "magnetic_order": "none"}, "notes_on_the_results": {"notes": ["ε∞ is 16.08 and ε₀ is 16.5, and 1/ε∞ − 1/ε₀, as a mean over directions, is 0.00153. The longitudinal polar modes that screen most lie between 11 and 44 meV. One mean stands for them only roughly.", "Electrons, at a point near k = (0.05, 0, 0.2): the conductivity mass is 0.35, and α uses ⟨√m⟩² = 0.33. Summed over the polar modes, α is 0.02, and with a mean phonon of 20 meV the length √(ħ/2mω) is 23.8 Å. The polaron is bound by 0.47 meV, and its mass is 0.35.", "Holes, at a point near k = (0.03, 0.31, −0.03): the conductivity mass is 0.24, and α uses ⟨√m⟩² = 0.73. Summed over the polar modes, α is 0.03, and with a mean phonon of 20 meV the length √(ħ/2mω) is 16.1 Å. The polaron is bound by 0.65 meV, and its mass is 0.24. With the band's anisotropy, the coupling adds to the polaron's mass, to first order, as α = 0.04 would in a round band. By direction and band, the masses run from about 0.31 to 3.2 or more, so one mass stands for them only roughly. The conductivity mass and the polaron's mass are unsure, since they depend on how the band is interpolated and averaged between the calculated directions. Another valley at a point near k = (0.02, 0, −0.23), 0.08 eV further from the gap, is left out. None of these numbers for the holes counts as a value, since their band is so far from a parabola that the conductivity mass may be far too light. By another interpolation of the bands, summed over the whole zone with any other valleys, the conductivity mass is about 0.51 instead.", "Each band within 0.12 eV of an edge is calculated out to 0.4 Å⁻¹ from it, and interpolated smoothly between the calculated directions. The conductivity mass is from the carriers' mean squared speed in those bands, by Boltzmann's weights. Their kT is set to two fifths of the phonons' energy, so that a parabolic band's current would be carried at that energy.", "For the coupling and the range of masses, a band is taken as a parabola in each direction, which understates α and the polaron's mass where it flattens further out. Where it doesn't reach the phonons' energy, the parabola is fitted where it comes nearest to that, and is rough. In the coupling, a split-off band counts by its Boltzmann factor at 300 K, or is left out if it's over 0.04 eV away and flat in some direction. A polaron's mass is the conductivity mass times the factor that Feynman's whole solution gives for the ellipsoid that best fits its band.", "With so narrow a calculated gap, ε∞ and a light band's mass can be far off, and the polarons' values with them.", "The remaining notes are on the crystal's structure and ground state.", "At its size, the gap in r²SCAN is typically 20 to 40% too narrow, by our tests, and can be under half the real one."]}, "run_times": {"this_property": ["r²SCAN DFPT Γ-point phonons, permittivity and Born charges with their ground state (12 atoms, 120 k-points, 378-point k-mesh for the density and further k-points of its own for the field's response): 4.7 min on 16 vCPUs (Intel Xeon).", "r²SCAN single point with band energies, 2 runs (12 atoms, 120 k-points): 16 s (bands at 196 k-points) and 56 s (bands at 393 k-points) on 16 vCPUs.", "r²SCAN single point with band energies, 5 runs (12 atoms, 120 k-points): from 23 s (bands at 1 k-point) to 25 s (bands at 27 k-points) on 4 vCPUs (Intel Xeon), summing to 2.0 min.", "r²SCAN single point with band energies, 2 runs (12 atoms, 120 k-points): 19 s (bands at 10 k-points) and 66 s (bands at 393 k-points) on 4 vCPUs (Intel Xeon).", "Together these used 1.8 vCPU-hours."]}}